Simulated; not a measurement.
{"formula": "USnTe4", "space_group": "Cmc2_1", "property": "effective masses", "method": {"name": "r²SCAN+rVV10 without spin–orbit coupling or phonons, as the bare bands' conductivity masses, averaged over each edge's carriers at 300 K", "program": "The DFT code and BoltzTraP2 26.3.1"}, "notes": ["The layers lie in the ac plane.", "A carrier's mass is the harmonic mean over directions.", "The distance to the next band is the least at one k-point, among the states within 0.1 eV of the edge.", "A density-of-states mass is that of one band with both spins which would hold as many carriers.", "The moments are held in their order, which a real crystal may have lost at 300 K. Another order, even of nearly the same energy, can halve or double a heavy mass.", "In reality an actinide's 5f bands are much changed by spin–orbit coupling and by correlation, which are left out, so the figures for any edge that is made of them are only a rough guide.", "Coordinates of k are in the reciprocal axes of the conventional cell.", "The remaining notes are on the crystal's structure and ground state.", "A partly filled 5f shell has several states in r²SCAN, and a calculation can end in one that is up to 0.1 eV per atom above the lowest, with another gap and another ranking of the magnetic orders.", "The ground state's moments on uranium are the spins alone, without the orbital moments that spin–orbit coupling brings. The real moments on uranium, and their order, may be quite different, or they may vanish.", "r²SCAN+rVV10 can choose the wrong magnetic order, or give one to a crystal that really has none."], "caution": "Some of these results are doubtful; see the notes after them.", "structure": {"cell": {"a": 4.325, "b": 16.161, "c": 11.217}, "sites": [["U", "4a", 0, 0.0706, 0], ["Sn", "4a", 0, 0.3299, 0.1385], ["Te", "4a", 0, 0.0582, 0.7153], ["Te", "4a", 0, 0.2938, 0.4338], ["Te", "4a", 0, 0.359, 0.6793], ["Te", "4a", 0, 0.4409, 0.9248]], "relaxed_in": "r²SCAN+rVV10", "starting_structure": "a calculated one from the Alexandria database"}, "values": {"electron_mass_mₑ": 4.5, "electron_masses_by_direction_mₑ": {"along c": 2.3, "along a": 5.0, "along b": 29}, "electron_mass_within_layers_mₑ": 3.2, "electron_density_of_states_mass_mₑ": 5.4, "effective_density_of_conduction_states_at_300_K_per_cm3": 3.2e+20, "conduction_bottom_at": "near k = (0.45, 0.92, 0.12)", "distance_to_the_next_conduction_band_of_its_spin_eV": 0.0, "distance_to_the_conduction_bottom_of_the_other_spin_eV": 0.65, "hole_mass_mₑ": 0.84, "hole_masses_by_direction_mₑ": {"along b": 0.66, "along c": 0.78, "along a": 1.3}, "hole_mass_within_layers_mₑ": 0.98, "hole_density_of_states_mass_mₑ": 1.0, "effective_density_of_valence_states_at_300_K_per_cm3": 2.7e+19, "valence_top_at": "near k = (0, 1, 0.42)", "distance_to_the_next_valence_band_of_its_spin_eV": 0.0, "distance_to_the_valence_top_of_the_other_spin_eV": 0.03}, "ground_state": {"method": "r²SCAN+rVV10", "program": "dft", "energy_above_hull_meV_per_atom": 25, "magnetic_order": "ferromagnetic", "kind_of_order_is_decided_in_this_method": false}, "notes_on_the_results": {"notes": ["The gap of these bands, 0.24 eV, is well under HSE06's, 0.91, so their edges may be other states than the real ones, or have other shapes.", "The remaining notes are on the crystal's structure and ground state.", "The magnetic order is undecided, since the lowest states are too close to rank with confidence.", "In r²SCAN+rVV10, a gap as narrow as this crystal's is often half the real one, or less."], "on_the_method": {"known_error": "We have no test on magnets or on bands as narrow as its electrons', whose masses depend strongly on the functional, and whose real carriers often hop as small polarons."}}, "run_times": {"this_property": ["r²SCAN+rVV10 single point with band energies, 7 runs (12 atoms, 120 k-points, spin-polarised): from 40 s (bands at 1 k-point) to 3.4 min (bands at 210 k-points) on 16 vCPUs, summing to 12 min.", "BoltzTraP2, band interpolation and Boltzmann transport (12 atoms, 11 bands, 700 irreducible k-points): 15 s on 4 vCPUs (Intel Xeon).", "Together these used 3.3 vCPU-hours."]}}